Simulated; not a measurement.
{"material": "amorphous As₃₈Ge₃₁Se₃₁", "nominal_atomic_percent": {"As": 38.0, "Ge": 31.0, "Se": 31.0}, "how_its_cells_were_made": "A learned potential (a NEP) cooled 6 melts of about 100 atoms (starting temperature 1200 K) at 0.7 K/ps, under 0.3 GPa, and another, PET-MAD, annealed them. VASP, in r²SCAN+rVV10 without spin, then relaxed each glass's atoms and volume at 0 K. The melts were cooled under a load, which was chosen to bring six trial glasses near their measured densities. So fast a quench leaves more disorder than a real glass has, and the composition may really crystallise or unmix.", "cell": "Number 2 of 6. One cell's values scatter about the glass's.", "atoms_in_the_cell": {"As": 38, "Ge": 31, "Se": 31}, "structure": {"method": "A learned potential's quench, last relaxed in r²SCAN+rVV10 by our DFT code.", "cubic_cell_side_angstrom": 13.852, "positions_angstrom": {"As": [[4.59, 3.78, 13.61], [7.42, 4.49, 2.48], [5.29, 1.12, 7.71], [3.02, 2.13, 7.57], [11.99, 11.01, 13.54], [9.87, 6.47, 9.95], [9.06, 0.54, 13.59], [12.69, 1.74, 7.93], [8.88, 10.05, 0.74], [13.35, 9.09, 5.2], [6.54, 5.71, 4.51], [9.03, 3.73, 7.53], [10.93, 10.75, 1.94], [4.41, 4.63, 9.7], [10.58, 1.86, 6.74], [4.21, 6.12, 3.47], [10.94, 5.25, 8.11], [3.61, 0.34, 2.45], [2.54, 0.53, 10.13], [1.13, 3.83, 12.6], [2.38, 3.24, 0.8], [10.58, 5.59, 4.46], [2.99, 7.44, 11.96], [3.59, 5.99, 7.64], [8.49, 2.61, 9.63], [10.19, 9.64, 12.52], [9.83, 7.22, 2.83], [7.23, 2.11, 3.07], [11.89, 8.46, 2.12], [0.15, 9.8, 7.48], [2.7, 0.89, 0.24], [1.63, 8.97, 3.95], [3.5, 8.57, 5.58], [5.94, 0.73, 1.46], [4.41, 13.09, 9.03], [7.66, 5.95, 8.96], [0.01, 5.48, 5.68], [9.36, 13.81, 7.71]], "Ge": [[0.8, 13.3, 13.34], [9.93, 5.85, 0.71], [5.97, 2.56, 9.6], [11.3, 7.74, 13.66], [1.11, 5.95, 7.76], [5.98, 9.46, 9.06], [11.37, 12.33, 7.44], [5.37, 5.38, 1.41], [5.48, 7.45, 12.17], [0.83, 12.74, 10.84], [5.07, 10.19, 4.46], [11.01, 0.65, 4.45], [3.35, 12.4, 6.89], [0.5, 5.91, 13.75], [9.51, 4.35, 11.13], [3.99, 0.23, 12.07], [12.13, 4.33, 3.05], [6.72, 12.03, 11.71], [3.22, 4.95, 11.88], [11.14, 13.29, 13.14], [2.95, 11.8, 2.25], [6.35, 5.44, 11.02], [8.27, 10.9, 6.33], [12.66, 13.32, 9.43], [7.92, 12.21, 0.12], [0.3, 3.04, 6.07], [12.33, 3.68, 9.39], [2.6, 10.07, 7.28], [9.52, 1.47, 2.05], [3.83, 3.99, 6.18], [11.97, 7.04, 6.09]], "Se": [[10.72, 13.45, 10.76], [5.0, 12.47, 5.14], [12.56, 12.85, 5.47], [10.37, 10.12, 7.2], [10.92, 3.64, 1.09], [1.4, 11.23, 0.52], [13.08, 2.26, 3.93], [0.72, 10.49, 10.72], [6.25, 7.46, 0.57], [13.05, 7.15, 12.2], [4.54, 10.03, 2.13], [6.84, 11.49, 8.17], [3.62, 9.62, 9.44], [7.41, 9.57, 4.54], [6.98, 7.82, 7.65], [0.05, 5.75, 2.24], [1.95, 0.4, 6.25], [6.08, 1.33, 11.66], [3.13, 4.03, 3.93], [1.52, 11.38, 4.13], [8.23, 4.86, 13.07], [11.6, 3.36, 11.65], [7.06, 12.68, 2.33], [8.53, 13.15, 5.54], [2.41, 7.28, 0.43], [4.46, 11.87, 12.64], [0.16, 7.82, 8.87], [12.86, 0.74, 0.33], [0.76, 4.39, 9.55], [6.19, 3.85, 5.98], [6.82, 9.36, 11.35]]}}, "density": {"method": "The volume that VASP's r²SCAN+rVV10 gave after the learned potential's quench.", "known_error": "It was about 4% under the measured density in 32 chalcogenide glasses and films.", "g_per_cm3": 4.71}, "thermal_conductivity": {"method": "Calculated by the harmonic theory of Allen and Feldman, in r²SCAN+rVV10 without spin, by our plane-wave PAW DFT code. That relaxed the cell's atoms again at its volume, to 0.003 eV/Å, and found its force constants by perturbation theory, at 300 eV and Γ. They were interpolated to 4×4×4 wavevectors. The long-ranged forces of the Born charges are left out in this cell, where the filled and empty levels at that k-point, which may be a defect's, lie within 0.5 eV, and the levels there are smeared by 0.05 eV. A mode's diffusivity sums its couplings to the others by the heat flux, and we gave that sum's delta function a Gaussian's standard deviation of 0.47 meV, which is four spacings of the lower half of the modes. The modes have Bose–Einstein statistics, and the structure is frozen at every temperature. Anharmonicity, the long free paths of sound waves, any electrons' heat and a film's interfaces are left out.", "known_error": "It usually reads low, and it failed its check on changes. For about 35 chalcogenide glasses and films at room temperature, it gave a median of about 0.75 of the measured value, and 0.6 to 1.15 for eight in ten. Most bulk selenides read about 0.7, as did Ge₂Sb₂Te₅, the best-measured film, while one laboratory's films and two Te-rich glasses mostly read high. It followed the changes among bulk Ge–Ga–Se glasses, but among like tellurides it did worse than assuming none. Other temperatures are unchecked, and many such glasses soften or crystallise below 600 K.", "at_300_k_w_per_m_k": 0.186, "along_x_y_and_z_at_300_k_w_per_m_k": [0.192, 0.175, 0.191], "by_temperature_w_per_m_k": {"100 K": 0.165, "150 K": 0.177, "200 K": 0.182, "250 K": 0.185, "300 K": 0.186, "400 K": 0.187, "500 K": 0.188, "600 K": 0.189}}, "run_times": ["r²SCAN+rVV10 relaxation, perturbation theory and Allen–Feldman sums in our DFT code (100 atoms): 914 s on 16 vCPUs (AMD EPYC)."]}